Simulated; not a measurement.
{"formula": "LiAlSe2", "space_group": "Pna2_1", "property": "refractive index and optical absorption", "method": {"name": "r²SCAN by independent particles, moved to HSE06's gap, without excitons, local fields, phonons or spin–orbit coupling", "program": "dft", "known_error": "In our tests on 54 crystals with direct gaps over 1.2 eV, it missed the refractive index measured below the gap by 3% on average, while Abbe numbers were about a quarter too high, and absorption near the edge was often only half the measured."}, "notes": ["The remaining notes are on the crystal's structure and ground state.", "The gap in r²SCAN is typically 20 to 30% too narrow, by our tests."], "caution": "Some of these results are doubtful; see the notes after them.", "values": {"refractive_index_at_long_wavelengths": 2.17, "electronic_permittivity": 4.7, "refractive_index_at_589_nm": 2.25, "refractive_index_at_589_nm_by_polarisation": {"along a": 2.25, "along b": 2.24, "along c": 2.26}, "birefringence_at_long_wavelengths": 0.017, "birefringence_at_589_nm": 0.022, "abbe_number": 19, "onset_of_direct_absorption_at_1_per_μm_eV": 4.24, "onset_above_band_gap_eV": 0.07, "onset_of_direct_absorption_at_10_per_μm_eV": 4.7, "direct_absorption_at_589_nm_per_μm": 0, "efficiency_of_an_ideal_solar_cell_0.5_μm_thick_by_direct_absorption_percent": 0.0}, "structure": {"cell": {"a": 6.855, "b": 8.284, "c": 6.563}, "sites": [["Li", "4a", 0.0865, 0.1221, 0], ["Al", "4a", 0.0733, 0.626, 0.0037], ["Se", "4a", 0.0644, 0.616, 0.3692], ["Se", "4a", 0.0943, 0.1369, 0.39]], "relaxed_in": "r²SCAN", "starting_structure": "a measured one from the Crystallography Open Database"}, "ground_state": {"method": "r²SCAN", "program": "dft", "energy_above_hull_meV_per_atom": 0, "magnetic_order": "none"}, "notes_on_the_results": {"notes": ["Every transition is moved up by 0.36 eV, which makes the least direct gap 4.17 eV, as in HSE06. That is also its band gap.", "The transition across r²SCAN's least direct gap, at Γ, is allowed: its Kane energy 2|p|²/m is 3.98 eV, as a mean over polarisations (12 along a, 0.00 along b and 0.00 along c). Another strong transition lies only 0.07 eV higher, and isn't counted.", "Some polarisation reaches 1 per μm at 4.19 eV, and at 4.37 eV all of them do, a spread of 0.19 eV. By axis, it is first reached at 4.19 eV along a, 4.37 eV along b and 4.25 eV along c.", "Up to 11 eV, the mean ε₂, smoothed, has a peak of 9.3 at 6.4 eV.", "Spin–orbit coupling, which is left out, narrows the least direct gap by 0.12 eV, and may move the onsets by as much.", "The onsets share the error of HSE06's gap. In our tests on crystals other than halides to which it gave 4 to 6 eV, HSE06 missed 14 measured band gaps by 0.4 eV on average, nearly always too narrow, and 28 edges of absorption by as much, either way."]}, "run_times": {"this_property": ["HSE06 single point with band energies (16 atoms, 3×3×3 k-mesh, bands at 12 k-points): 46 s on 16 vCPUs (AMD EPYC).", "r²SCAN single point with independent-particle optics, 2 runs (16 atoms, 48 k-points): 30 s (1 k-point for the optics, 36 empty bands) and 9.1 min (70 empty bands) on 4 vCPUs (AMD EPYC).", "Together these used 50 vCPU-minutes."]}}